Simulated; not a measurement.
{"formula": "Mg2GeS4", "space_group": "Pnma", "property": "phonon spectrum", "method": {"name": "harmonic phonons by finite displacements in r²SCAN", "program": "The DFT code for the forces and phonopy 4.13 for the interpolation, with our own scripts for the force constants and sums", "known_error": "In our tests of r²SCAN on insulators without moments, the highest optical frequency at Γ, without any longitudinal shift, was typically 1.3% from the measured one (91 crystals) and the entropy at 298 K 1.2% (62), with nine in ten within about 6 and 4%, but one soft polar mode was 30% too low."}, "notes": ["The force constants are from frozen waves at 8 distinct wavevectors, on a superlattice that is at least 12 Å across.", "The LO–TO splitting is from Born charges and ε∞ found by perturbation theory with r²SCAN.", "The optical frequencies at Γ are without the shift of the longitudinal modes.", "The sums over the modes are given whether or not the crystal survives to each temperature, and leave out anharmonicity and thermal expansion.", "An instability between the calculated wavevectors could be missed, as could a weak one to a uniform strain.", "The Debye temperature is that of a Debye spectrum with the same mean frequency, and can lie far from the usual one, which rests on the sound waves.", "The dispersion's lines are in the reciprocal axes of the conventional cell, and run from Γ up to the wave that doubles the primitive cell. A point with * is interpolated, which is least sure for the lowest branches, and can make a real mode imaginary. At ζ = 0 the longitudinal modes have their shift for that direction.", "Wavevectors q are in the reciprocal axes of the conventional cell.", "The remaining notes are on the crystal's structure and ground state.", "The gap in r²SCAN is typically 20 to 30% too narrow, by our tests."], "values": {"has_imaginary_modes": false, "highest_frequency_cm-1": 452, "optical_frequencies_at_gamma_cm-1": [62, 72, 83, 94, 102, 102, 104, 104, 106, 110, 123, 125, 133, 135, 137, 140, 147, 152, 153, 162, 165, 165, 166, 166, 173, 174, 184, 188, 189, 191, 197, 200, 202, 205, 213, 223, 224, 229, 231, 234, 247, 248, 251, 254, 254, 259, 260, 261, 265, 266, 267, 269, 275, 277, 283, 284, 286, 288, 292, 293, 296, 312, 317, 320, 324, 373, 374, 376, 377, 377, 378, 380, 381, 388, 394, 403, 423, 424, 426, 427, 430], "highest_longitudinal_frequency_at_gamma_cm-1": 452, "frequencies_at_zone_boundary_cm-1": {"q = (1/2, 0, 0)": [39, 39, 41, 41, 69, 69, 95, 95, 105, 105, 107, 107, 120, 120, 124, 124, 140, 140, 144, 144, 154, 154, 158, 158, 159, 159, 169, 169, 180, 180, 186, 186, 197, 197, 202, 202, 217, 217, 228, 228, 231, 231, 237, 237, 247, 247, 255, 255, 258, 258, 264, 264, 269, 269, 276, 276, 281, 281, 290, 290, 292, 292, 305, 305, 309, 309, 332, 332, 375, 375, 376, 376, 378, 378, 380, 380, 391, 391, 423, 423, 426, 426, 432, 432], "q = (0, 1/2, 0)": [68, 68, 70, 70, 82, 82, 87, 87, 103, 103, 110, 110, 120, 120, 124, 124, 145, 145, 146, 146, 159, 159, 171, 171, 172, 172, 179, 179, 185, 185, 190, 190, 201, 201, 207, 207, 214, 214, 215, 215, 226, 226, 239, 239, 242, 242, 248, 248, 252, 252, 259, 259, 260, 260, 268, 268, 276, 276, 281, 281, 293, 293, 300, 300, 321, 321, 326, 326, 375, 375, 377, 377, 380, 380, 381, 381, 413, 413, 415, 415, 424, 424, 425, 425], "q = (1/2, 1/2, 0)": [70, 70, 70, 70, 79, 79, 79, 79, 110, 110, 110, 110, 120, 120, 120, 120, 147, 147, 147, 147, 164, 164, 164, 164, 179, 179, 179, 179, 184, 184, 184, 184, 203, 203, 203, 203, 215, 215, 215, 215, 233, 233, 233, 233, 245, 245, 245, 245, 257, 257, 257, 257, 268, 268, 268, 268, 271, 271, 271, 271, 298, 298, 298, 298, 324, 324, 324, 324, 376, 376, 376, 376, 380, 380, 380, 380, 414, 414, 414, 414, 425, 425, 425, 425], "q = (0, 0, 1/2)": [81, 81, 82, 82, 85, 85, 90, 90, 97, 97, 109, 109, 117, 117, 121, 121, 138, 138, 141, 141, 162, 162, 164, 164, 169, 169, 175, 175, 185, 185, 196, 196, 198, 198, 203, 203, 203, 203, 217, 217, 223, 223, 231, 231, 237, 237, 246, 246, 255, 255, 260, 260, 266, 266, 271, 271, 283, 283, 286, 286, 292, 292, 300, 300, 311, 311, 335, 335, 379, 379, 383, 383, 385, 385, 387, 387, 387, 387, 404, 404, 427, 427, 442, 442], "q = (1/2, 0, 1/2)": [83, 83, 87, 87, 90, 90, 91, 91, 94, 94, 106, 106, 112, 112, 122, 122, 141, 141, 150, 150, 152, 152, 156, 156, 173, 173, 173, 173, 190, 190, 194, 194, 197, 197, 202, 202, 208, 208, 215, 215, 226, 226, 231, 231, 237, 237, 244, 244, 251, 251, 261, 261, 266, 266, 277, 277, 278, 278, 286, 286, 300, 300, 300, 300, 309, 309, 332, 332, 379, 379, 385, 385, 386, 386, 386, 386, 387, 387, 404, 404, 429, 429, 439, 439], "q = (1/2, 1/2, 1/2)": [88, 88, 88, 88, 103, 103, 103, 103, 116, 116, 116, 116, 124, 124, 124, 124, 130, 130, 130, 130, 144, 144, 144, 144, 182, 182, 182, 182, 192, 192, 192, 192, 195, 195, 195, 195, 217, 217, 217, 217, 236, 236, 236, 236, 243, 243, 243, 243, 256, 256, 256, 256, 265, 265, 265, 265, 274, 274, 274, 274, 301, 301, 301, 301, 313, 313, 313, 313, 383, 383, 383, 383, 389, 389, 389, 389, 398, 398, 398, 398, 429, 429, 429, 429], "q = (0, 1/2, 1/2)": [91, 91, 94, 94, 100, 100, 105, 105, 106, 106, 117, 117, 122, 122, 123, 123, 130, 130, 138, 138, 139, 139, 150, 150, 175, 175, 178, 178, 189, 189, 196, 196, 199, 199, 206, 206, 212, 212, 213, 213, 232, 232, 240, 240, 244, 244, 246, 246, 248, 248, 261, 261, 265, 265, 269, 269, 272, 272, 275, 275, 293, 293, 307, 307, 312, 312, 313, 313, 382, 382, 383, 383, 386, 386, 391, 391, 395, 395, 401, 401, 427, 427, 431, 431]}, "dispersion_cm-1": {"(ζ, 0, 0)": {"ζ = 0": [0, 0, 0, 62, 72, 83, 94, 102, 102, 104, 104, 106, 110, 123, 125, 133, 135, 137, 140, 148, 152, 153, 162, 165, 165, 166, 166, 173, 174, 184, 188, 189, 191, 197, 200, 202, 205, 213, 223, 224, 229, 234, 242, 247, 248, 251, 254, 254, 259, 260, 261, 265, 266, 269, 275, 277, 277, 283, 286, 288, 292, 293, 296, 304, 317, 320, 324, 336, 373, 374, 376, 377, 378, 378, 380, 381, 388, 394, 423, 424, 427, 427, 430, 434], "ζ = 1/4*": [20, 20, 36, 54, 60, 88, 93, 100, 102, 104, 107, 107, 108, 122, 126, 130, 137, 140, 142, 146, 149, 155, 159, 159, 163, 165, 168, 175, 178, 179, 186, 188, 193, 195, 201, 206, 212, 216, 221, 226, 230, 233, 241, 244, 245, 248, 254, 257, 259, 261, 262, 266, 266, 270, 275, 276, 279, 281, 286, 292, 293, 294, 294, 305, 314, 316, 328, 335, 374, 374, 376, 377, 377, 379, 380, 380, 389, 393, 423, 423, 426, 427, 431, 434], "ζ = 1/2": [39, 39, 41, 41, 69, 69, 95, 95, 105, 105, 107, 107, 120, 120, 124, 124, 140, 140, 144, 144, 154, 154, 158, 158, 159, 159, 169, 169, 180, 180, 186, 186, 197, 197, 202, 202, 217, 217, 228, 228, 231, 231, 237, 237, 247, 247, 255, 255, 258, 258, 264, 264, 269, 269, 276, 276, 281, 281, 290, 290, 292, 292, 305, 305, 309, 309, 332, 332, 375, 375, 376, 376, 378, 378, 380, 380, 391, 391, 423, 423, 426, 426, 432, 432]}, "(0, ζ, 0)": {"ζ = 0": [0, 0, 0, 62, 71, 83, 94, 102, 102, 104, 105, 106, 110, 123, 125, 135, 135, 137, 144, 147, 152, 153, 162, 165, 165, 166, 166, 173, 174, 184, 188, 189, 191, 197, 200, 202, 205, 213, 224, 227, 229, 231, 234, 247, 248, 251, 254, 254, 260, 261, 265, 265, 266, 267, 269, 275, 279, 283, 284, 286, 288, 292, 296, 312, 317, 320, 324, 330, 373, 374, 376, 377, 378, 380, 381, 388, 394, 403, 423, 424, 424, 427, 427, 430], "ζ = 1/4*": [35, 35, 61, 71, 76, 85, 93, 97, 98, 103, 109, 116, 116, 116, 123, 134, 135, 136, 142, 146, 157, 158, 160, 166, 167, 171, 176, 180, 183, 185, 187, 190, 198, 199, 201, 203, 205, 213, 219, 223, 232, 234, 235, 241, 245, 246, 250, 250, 252, 260, 260, 261, 262, 269, 271, 273, 274, 280, 282, 282, 289, 296, 297, 312, 317, 318, 323, 329, 374, 375, 376, 376, 377, 381, 381, 386, 401, 407, 421, 421, 424, 426, 426, 426], "ζ = 1/2": [68, 68, 70, 70, 82, 82, 87, 87, 103, 103, 110, 110, 120, 120, 124, 124, 145, 145, 146, 146, 159, 159, 171, 171, 172, 172, 179, 179, 185, 185, 190, 190, 201, 201, 207, 207, 214, 214, 215, 215, 226, 226, 239, 239, 242, 242, 248, 248, 252, 252, 259, 259, 260, 260, 268, 268, 276, 276, 281, 281, 293, 293, 300, 300, 321, 321, 326, 326, 375, 375, 377, 377, 380, 380, 381, 381, 413, 413, 415, 415, 424, 424, 425, 425]}, "(0, 0, ζ)": {"ζ = 0": [0, 0, 0, 62, 71, 83, 94, 102, 102, 104, 104, 106, 110, 123, 125, 133, 135, 137, 140, 147, 152, 153, 162, 165, 165, 166, 166, 173, 174, 184, 188, 189, 191, 197, 200, 202, 205, 213, 223, 224, 231, 231, 234, 247, 251, 254, 254, 258, 259, 260, 261, 265, 266, 267, 272, 275, 277, 283, 284, 286, 292, 293, 296, 312, 314, 317, 320, 348, 373, 374, 376, 377, 377, 378, 380, 388, 391, 394, 403, 424, 427, 427, 430, 452], "ζ = 1/4*": [44, 45, 72, 86, 87, 89, 90, 93, 97, 99, 109, 113, 114, 118, 121, 123, 134, 136, 137, 148, 150, 155, 163, 165, 167, 167, 170, 175, 179, 179, 188, 191, 192, 195, 201, 204, 207, 217, 219, 222, 222, 236, 236, 236, 246, 249, 249, 250, 255, 258, 262, 265, 269, 271, 272, 274, 279, 282, 283, 287, 290, 293, 295, 296, 314, 320, 326, 342, 375, 378, 378, 380, 383, 383, 384, 385, 388, 392, 401, 417, 425, 427, 435, 448], "ζ = 1/2": [81, 81, 82, 82, 85, 85, 90, 90, 97, 97, 109, 109, 117, 117, 121, 121, 138, 138, 141, 141, 162, 162, 164, 164, 169, 169, 175, 175, 185, 185, 196, 196, 198, 198, 203, 203, 203, 203, 217, 217, 223, 223, 231, 231, 237, 237, 246, 246, 255, 255, 260, 260, 266, 266, 271, 271, 283, 283, 286, 286, 292, 292, 300, 300, 311, 311, 335, 335, 379, 379, 383, 383, 385, 385, 387, 387, 387, 387, 404, 404, 427, 427, 442, 442]}}, "density_of_states": {"bin_width_cm-1": 25, "percent_of_modes": [0, 1, 2, 7, 8, 7, 6, 10, 7, 9, 11, 8, 4, 2, 0, 11, 3, 4]}, "mean_frequency_cm-1": 236, "mean_frequency_by_element_cm-1": {"Mg": 221, "Ge": 215, "S": 249}, "debye_temperature_of_the_mean_frequency_K": 453, "widest_gap_cm-1": 25, "branch_groups": [{"branches": 68, "range_cm-1": [0, 348], "kinetic_energy_percent": {"S": 53, "Mg": 34, "Ge": 12}}, {"branches": 16, "range_cm-1": [373, 452], "kinetic_energy_percent": {"S": 73, "Ge": 22}}], "zero_point_energy_meV_per_atom": 43.9, "vibrational_free_energy_meV_per_atom": {"50 K": 44, "100 K": 42, "200 K": 29, "298 K": 6, "600 K": -103, "1000 K": -307}, "vibrational_entropy_J_per_K_mol_atoms": {"50 K": 1.7, "100 K": 6.8, "200 K": 17.7, "298 K": 26.0, "600 K": 42.3, "1000 K": 54.8}, "isochoric_heat_capacity_J_per_K_mol_atoms": {"50 K": 4.0, "100 K": 11.5, "200 K": 19.4, "298 K": 22.1, "600 K": 24.2, "1000 K": 24.7}, "isochoric_specific_heat_at_298_K_J_per_g_K": 0.62, "mean_on_site_force_constant_N_per_m": {"Mg": 79, "Ge": 275, "S": 138}, "rms_displacement_along_one_axis_at_298_K_Å": {"Mg": 0.106, "Ge": 0.085, "S": 0.093}, "rms_displacement_along_one_axis_at_0_K_Å": {"Mg": 0.061, "Ge": 0.041, "S": 0.052}, "rms_displacement_by_axis_at_298_K_Å": {"Mg": {"a": 0.108, "b": 0.108, "c": 0.103}, "Ge": {"a": 0.089, "b": 0.091, "c": 0.075}, "S": {"a": 0.096, "b": 0.097, "c": 0.088}}}, "structure": {"cell": {"a": 12.83, "b": 7.463, "c": 6.024}, "sites": [["Mg", "4a", 0, 0, 0], ["Mg", "4c", 0.2307, 0.25, 0.4957], ["Ge", "4c", 0.4107, 0.25, 0.913], ["S", "4c", 0.0685, 0.25, 0.744], ["S", "4c", 0.4075, 0.25, 0.2763], ["S", "8d", 0.167, 0.5179, 0.2492]], "relaxed_in": "r²SCAN", "starting_structure": "a calculated one from the Materials Project"}, "ground_state": {"method": "r²SCAN", "program": "dft", "energy_above_hull_meV_per_atom": 0, "magnetic_order": "none"}, "notes_on_the_results": {"notes": ["The zone's boundary is listed only where a wave doubles the cell. The softest mode there has 51% of its kinetic energy on S, 30% on Ge and 19% on Mg, and moves the atoms mostly along b."]}, "run_times": {"this_property": ["r²SCAN single point (28 atoms, 32 k-points): 31 s on 4 vCPUs (AMD EPYC).", "r²SCAN single point, 114 runs: from 13 s (28 atoms, 32 k-points) to 37 s (56 atoms, 16 k-points) on 16 vCPUs, summing to 48 min.", "r²SCAN DFPT permittivity and Born charges with their ground state (28 atoms, 36 k-points, further k-points of its own for the field's response): 74 s on 16 vCPUs (AMD EPYC).", "phonopy, phonon spectrum and thermal properties from given force constants (28 atoms): 4 s on 4 vCPUs (AMD EPYC).", "phonopy, phonon density of states from given force constants (28 atoms): 2 s on 4 vCPUs (AMD EPYC).", "phonopy, phonon dispersion from given force constants (28 atoms): 2 s on 4 vCPUs (AMD EPYC).", "Together these used 13 vCPU-hours."]}}